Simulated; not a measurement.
{"formula": "Ta2Mn3Ir", "space_group": "R-3m", "property": "Bader charges", "method": {"name": "r²SCAN, with Bader's analysis of the density", "program": "our DFT code", "known_error": "In our tests on over 100 crystals, our DFT code's and VASP's mean charges of an element differed by 0.01 e in the median, and by about 0.3 e at most, in perchlorates, where our DFT code's match a calculation with all the electrons."}, "notes": ["A Bader charge is not an oxidation state: in a salt it's usually smaller, and in an alloy it also counts how the atoms share the space.", "Our own script averages the atoms' charges, and gives any maximum of the density on a bond between two like atoms of a non-metal or metalloid to those atoms.", "Electrons between the atoms, as in an electride, count as an atom's unless the density has a maximum there.", "The values leave out spin–orbit coupling.", "The remaining notes are on the crystal's structure and ground state.", "A non-collinear magnetic order, of which none was calculated, may be lower.", "r²SCAN can give a metal moments that are too large, or that the real one lacks, and can choose the wrong order."], "caution": "The crystal's structure or ground state is in some doubt; see the notes after the results.", "structure": {"cell": {"a": 4.953, "c": 12.506}, "sites": [["Ta", "6c", 0, 0, 0.3764], ["Mn", "9d", 0.5, 0, 0.5], ["Ir", "3a", 0, 0, 0]], "relaxed_in": "r²SCAN", "starting_structure": "a calculated one, made by putting other elements into a structure from the Materials Project or the Crystallography Open Database and relaxing it with the learned potential PET-OMat"}, "values": {"mean_charges_e": {"Ta": 0.91, "Mn": 0.06, "Ir": -2.0}, "mean_basin_volumes_Å3": {"Ta": 15.7, "Mn": 12.1, "Ir": 20.8}}, "ground_state": {"method": "r²SCAN", "program": "our DFT code", "energy_above_hull_meV_per_atom": 28, "magnetic_order": "antiferromagnetic"}, "notes_on_the_results": {"notes": ["The remaining notes are on the crystal's structure and ground state.", "In its magnetic order, a distortion strains the crystal by up to 0.6% and shifts atoms by up to 0.07 Å, which is averaged out in the structure that is given."]}, "run_times": {"this_property": ["Our DFT code, r²SCAN single point with Bader charges (12 atoms, 500 k-points, spin-polarised): 63 s on 16 vCPUs (AMD EPYC)."]}}